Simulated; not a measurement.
{"fragment": "Mo(N(CH3)2)4", "formula": "MoC8H24N4", "face": "Mo(110)", "about": "Part of a network of reactions for the thermal atomic layer deposition of Mo on itself. The slab was cut from the crystal at rev-vdW-DF2's lattice (a = 3.149 Å), and is 6.7 Å thick, with its lowest 50% of atoms held. In rev-vdW-DF2's tests of this slab with Cl, CO and an adatom, a finer k-mesh than the energies' moved an energy of adsorption by up to 0.03 eV (1.5%), a wider cell (where the site was the same) by 0.02 eV (0.8%), and more held layers by 0.02 eV (0.9%), where the percentages are of those energies' mean size. ", "method": "Plane-wave PAW DFT. rev-vdW-DF2 made the structures and vibrations, from starts that learned potentials proposed, and r²SCAN+rVV10, optB88-vdW and RPBE are single points on those structures. optB88-vdW is close kin to rev-vdW-DF2, so their agreement shows little, and RPBE has no dispersion, so it binds large fragments too weakly. A star marks what is adsorbed. Each fragment is alone in its cell on a clean face, where a film that grows is crowded and rough. Energies are electronic, with no zero-point energy unless they say so. The slab is Mo100, with its lowest 50 atoms held, in a cell of 1.75 nm² by 25 Å, with a dipole correction. Its k-mesh is 2×2 shifted for structures and 3×3 for energies, which are extrapolated from a Gaussian smearing of 0.2 eV. Each energy had a search for lower electronic states. rev-vdW-DF2's also tested for a magnet, and the other methods have spin only where it found one. Free molecules and solids were relaxed in rev-vdW-DF2 too, in cells and meshes of their own, and each method has one cutoff for them and the slab. Atoms count as bonded within 1.22 times the sum of their covalent radii plus 0.1 Å, and hollows of different stacking aren't told apart. Wavenumbers are with the slab held still, so by the reduced mass the stretch of a bond to one of its atoms is too low, by up to about half where that atom is much the lighter.", "search": "The learned potential PET-MAD relaxed 64 starts, which were made by bringing the free molecule down onto the face, and as that could put its centre on the slab, 48 more that were docked. It then tried 32 changes to the lowest. Another learned potential relaxed 96 more starts. DFT relaxed 4 of the proposed structures.", "known_errors": ["Against 9 binding energies of H, O and small molecules on Ru, Rh and Ir, derived from measurements, the mean absolute error was 0.33 eV (29% of the mean size) in rev-vdW-DF2, 0.49 (43%) in r²SCAN+rVV10, 0.33 (29%) in optB88-vdW and 0.29 (25%) in RPBE. In rev-vdW-DF2, all of them were too strong. RPBE's error is mostly that of NH₃ and two alkanes, which it binds too weakly or not at all. In rev-vdW-DF2, 7 differences between them of over 0.2 eV (0.61 on average) were 25% off, and 100% had the right sign. So rev-vdW-DF2 missed our pass mark (0.2 eV and 25%, with differences under 50% off and 85% right in sign). Trends between faces are barely tested. No measured case had a halogen, a precursor or a large ligand, or was on Mo or a compound.", "In all 26 whole reactions that were checked against tabulated enthalpies (of metal halides, carbonyls and RuO₄), all four methods put the way from the gaseous precursor to the film too far uphill, by a mean 1.6 to 1.9 eV a molecule (47% to 57% of the mean size). Their spread doesn't show this error, and how it's shared among the steps is unknown.", "A random 75 early fragments were searched again, about three times as hard and from another seed. In rev-vdW-DF2 that found a state over 0.1 eV lower (3% of a mean formation energy) in 6 of them, by at most 0.8 eV. The larger ones among them had had about 50 to 65 starts on PET-MAD, where later ones have 112."], "adsorption_energy_eV": {"reaction": "Mo(N(CH3)2)4(g) → Mo(N(CH3)2)4*", "rev-vdW-DF2": -4.01, "r²SCAN+rVV10": -4.4, "optB88-vdW": -3.98, "RPBE": -0.48, "range": "3.92 eV, 122% of their mean size (0.42 eV without RPBE)", "signs": "agree"}, "formation_energy_eV": {"reaction": "Mo(solid) + 8 CH4(g) + 4 NH3(g) → Mo(N(CH3)2)4* + 10 H2(g)", "rev-vdW-DF2": 5.19, "r²SCAN+rVV10": 5.84, "optB88-vdW": 4.85, "RPBE": 10.46, "range": "5.61 eV, 85% of their mean size (0.99 eV without RPBE)", "signs": "agree"}, "desorption": {"about": "Whole, by detailed balance with an ideal gas, assuming that every collision sticks with no barrier, on 15 sites a nm². It may react sooner. The adsorbate's atoms vibrate harmonically on a rigid slab, with imaginary modes and those under 50 cm⁻¹ raised to that, which understates the entropy of what is loosely bound.", "°C": [200, 300, 400], "rev-vdW-DF2_zero_point_change_on_adsorbing_eV": 0.04, "free_energy_of_adsorption_at_10_Pa_eV": {"rev-vdW-DF2": [-2.27, -1.9, -1.54], "r²SCAN+rVV10": [-2.66, -2.29, -1.93], "optB88-vdW": [-2.24, -1.87, -1.51]}, "log10_rate_constant_per_s": {"rev-vdW-DF2": [-20.4, -13.1, -7.9], "r²SCAN+rVV10": [-24.6, -16.5, -10.9], "optB88-vdW": [-20.1, -12.8, -7.7], "range": [4.5, 3.7, 3.2]}, "unbound_at_this_structure_or_too_weakly_bound_for_a_rate_in": ["RPBE"]}, "in_rev-vdW-DF2": {"bonded": "Mo to 4 Mo; N to 1 Mo (×3)", "bonds_to_the_slab_Å": {"Mo1–Mo(s)": [2.58, 2.82, 3.0, 3.0], "N6–Mo(s)": [2.17], "N24–Mo(s)": [2.17], "N33–Mo(s)": [2.17]}, "own_bonds_Å": {"Mo1–N6": 2.36, "C2–N6": 1.48, "N6–C7": 1.48, "Mo1–C11": 2.67, "Mo1–N15": 1.99, "C11–N15": 1.45, "N15–C16": 1.44, "Mo1–N24": 2.2, "C20–N24": 1.47, "N24–C25": 1.47, "Mo1–N33": 2.36, "C29–N33": 1.48, "N33–C34": 1.48}, "bader_charge_e": -0.92, "bader_charges_e": {"Mo1": 1.09, "C2": 0.31, "N6": -1.07, "C7": 0.29, "C11": 0.31, "N15": -1.04, "C16": 0.34, "C20": 0.29, "N24": -1.1, "C25": 0.29, "C29": 0.29, "N33": -1.07, "C34": 0.31}, "work_function_eV": {"clean": 4.84, "with_it": 3.59}, "d_band_centre_of_the_bonded_atoms_when_clean_eV": -0.2, "largest_move_of_a_slab_atom_Å": 0.21, "wavenumbers_cm-1": "54 64 71 81 83 108 118 125 140 140 165 178 182 195 205 206 216 218 228 233 245 251 261 266 285 301 314 350 372 383 411 414 432 478 481 493 529 548 583 885 886 891 907 972 972 977 1028 1036 1047 1048 1055 1065 1066 1088 1096 1100 1102 1109 1141 1143 1150 1151 1215 1337 1339 1348 1372 1374 1375 1381 1382 1388 1390 1394 1400 1403 1411 1415 1416 1423 1425 1434 1441 1444 1453 1482 1494 2779 2780 2817 2828 2829 2844 2846 2850 2868 2870 2873 2880 2884 2886 2888 2889 2892 2915 2918 2932 2933 2957 3045 3045", "poses_and_their_eV_above_it_on_the_structures_mesh": [["Mo to 4 Mo; N to 1 Mo (×3)", 0.0], ["Mo to 3 Mo; N to 1 Mo (×3)", 0.0], ["Mo to 4 Mo; N to 1 Mo (×3)", 0.19]], "structure_Å": "Mo1 0.00 0.00 2.23; C2 3.11 -0.30 2.73; H3 3.01 0.69 2.24; H4 3.11 -0.11 3.83; H5 4.10 -0.74 2.48; N6 2.02 -1.22 2.34; C7 2.28 -2.42 3.18; H8 1.94 -2.26 4.23; H9 1.80 -3.32 2.79; H10 3.36 -2.62 3.20; C11 0.48 0.67 4.77; H12 -0.12 1.38 5.38; H13 1.34 0.34 5.38; H14 -0.16 -0.23 4.61; N15 0.89 1.25 3.50; C16 1.71 2.42 3.68; H17 1.18 3.21 4.25; H18 2.00 2.83 2.70; H19 2.64 2.19 4.25; C20 -2.64 -1.70 2.78; H21 -3.23 -0.96 2.21; H22 -3.15 -2.68 2.70; H23 -2.66 -1.40 3.84; N24 -1.27 -1.80 2.24; C25 -0.73 -3.05 2.78; H26 0.17 -3.36 2.21; H27 -1.48 -3.86 2.70; H28 -0.43 -2.97 3.84; C29 -3.03 1.34 3.18; H30 -2.77 1.09 4.23; H31 -3.59 2.30 3.20; H32 -3.73 0.60 2.79; N33 -1.82 1.50 2.34; C34 -1.32 2.83 2.73; H35 -1.14 2.90 3.82; H36 -0.35 3.06 2.24; H37 -2.06 3.62 2.48; Mo(s) -1.06 -1.50 0.10; Mo(s) -1.89 1.14 0.20; Mo(s) 1.70 -1.40 0.20; Mo(s) 0.79 1.11 0.04"}, "doubts": ["Some of these results are doubtful; see the notes after them."], "notes_on_the_results": {"doubts": ["In DFT 1 of its 4 starts didn't stay whole, and the lowest of those became Mo(N(CH3)2)3* + N(CH3)2*, so this minimum may be a high and short-lived one, whose energy is no guide to how strongly the face binds it."]}, "run_times": ["a search for a fragment's poses with the learned potential PET-MAD (137 atoms): 849 s on 16 vCPUs (AMD EPYC).", "relaxations with a learned potential, and not DFT (137 atoms): 20 s on one shared H100.", "rev-vdW-DF2 relaxation of a slab, 5 runs (100 to 137 atoms): 112 to 796 s each on 16 vCPUs (AMD EPYC).", "rev-vdW-DF2 single point on a slab, with a search for lower electronic states, 4 runs (100 to 137 atoms): 64 to 631 s each on 16 vCPUs (AMD EPYC).", "r²SCAN+rVV10 single point on a slab, with a search for lower electronic states, 2 runs (100 to 137 atoms): 253 to 274 s each on 16 vCPUs (AMD EPYC).", "optB88-vdW single point on a slab, with a search for lower electronic states, 2 runs (100 to 137 atoms): 78 to 106 s each on 16 vCPUs (AMD EPYC).", "RPBE single point on a slab, with a search for lower electronic states, 2 runs (100 to 137 atoms): 63 to 97 s each on 16 vCPUs (AMD EPYC).", "rev-vdW-DF2 force constants of an adsorbate by finite differences in the DFT code, 7 runs (137 atoms): 976 to 1,601 s each on 16 vCPUs (AMD EPYC)."]}